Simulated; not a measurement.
{"formula": "CsPbCl3", "space_group": "Pm-3m", "property": "an insulator's quasiparticle gap, as photoemission measures it", "method": {"name": "G₀W₀, starting from the crystal as relaxed in r²SCAN+rVV10", "program": "dft", "settings": {"start": "PBE"}, "as_run": ["G₀W₀ from PBE, by the DFT code, on the structure that r²SCAN+rVV10 relaxed in the DFT code, with the screening's full dependence on frequency and without spin–orbit coupling or phonons."], "by_quantity": ["band gap, least direct gap: G₀W₀ from PBE"], "in_general": "One step of many-body perturbation theory corrects a starting functional's band edges for screened exchange and correlation. Excitons, phonons and spin–orbit coupling, which usually lower absorption edges, are left out. Started from r²SCAN it averaged 0.1 eV above 24 simple solids' measured gaps, and started from HSE06 0.3, scattering by 0.2. From r²SCAN, shallow filled d levels left gaps too narrow, by 1.4 eV in CuCl and 0.5 in ZnO, probably partly because our basis is incomplete. The DFT code calculates the quasiparticle levels. Our own scripts extrapolate them in plane waves and k-points, interpolate the corrections onto the crystal's denser bands, and for heavy atoms may estimate spin–orbit coupling from its effect in r²SCAN.", "caveats": ["One step of GW depends on its start. From PBE it usually leaves gaps too narrow, most with shallow filled d levels, or where it more than doubles PBE's gap."]}, "notes": ["G₀W₀ from PBE, by the DFT code, on the structure that r²SCAN+rVV10 relaxed in the DFT code, with the screening's full dependence on frequency and without spin–orbit coupling or phonons."], "values": {"band_gap_by_G₀W₀_from_PBE_in_eV": 3.51, "least_direct_gap_by_G₀W₀_from_PBE_in_eV": 3.51, "excess_of_the_least_direct_gap_over_the_band_gap_by_G₀W₀_from_PBE_in_eV": 0}, "structure": {"cell": {"a": 5.627}, "sites": [["Cs", "1a", 0, 0, 0], ["Pb", "1b", 0.5, 0.5, 0.5], ["Cl", "3c", 0, 0.5, 0.5]], "relaxed_in": "r²SCAN+rVV10", "starting_structure": "a calculated one from the Materials Project"}, "notes_on_the_results": {"notes": ["Band gap by G₀W₀: 3.51 eV, direct, at R.", "In PBE, G₀W₀'s two edge states lie 1.98 eV apart. With bare exact exchange in place of PBE's exchange and correlation they would lie 7.3 eV apart, so screening takes back 3.8 eV. The quasiparticles' weights Z are 0.78 at the top and 0.81 at the bottom.", "Convergence: 128 k-points, with the screening and the empty bands cut off at 100 eV, give an unconverged 3.12 eV. Extrapolating the mesh, from 54 and 128 points, changes that by 0.00 eV. Extrapolating the basis, by runs with harder PAW files and cutoffs of up to 260 eV on a coarser mesh, and by a remainder that is fitted to higher cutoffs in small cells, changes it by +0.39 eV. The numerical error is about ±0.08 eV, mostly from the basis.", "Spin–orbit coupling narrows r²SCAN's gap by 1.28 eV."], "on_the_method": {"caveats": ["The numerical error is about ±0.08 eV, mostly from the basis."], "uncertainty_of_the_calculation": {"band gap": "0.08 eV"}}}, "run_times": {"this_calculation": ["G₀W₀@PBE quasiparticle energies with their ground state, 7 runs (5 atoms): from 9 s (2 k-points, 427 bands, 100 eV screening cutoff) to 6.6 min (2 k-points, 1,722 bands, 260 eV screening cutoff) on 4 vCPUs (Intel Xeon), summing to 11 min.", "G₀W₀@PBE quasiparticle energies with their ground state (5 atoms, 128 k-points, 427 bands, 100 eV screening cutoff): 98 s on 16 vCPUs (AMD EPYC).", "r²SCAN+rVV10 single point with band energies (5 atoms, 54 k-points, bands at 16 k-points): 4 s on 4 vCPUs (AMD EPYC).", "r²SCAN single point, 2 runs (5 atoms): 2 s (54 k-points) and 3 s (256 k-points) on 4 vCPUs (AMD EPYC).", "r²SCAN single point with band energies, 2 runs (5 atoms, 54 k-points): 2 s (bands at 11 k-points) and 7 s (bands at 36 k-points) on 4 vCPUs.", "r²SCAN+SOC single point with band energies (5 atoms, 54 k-points, with a search for the band edges over many further k-points): 10 s on 16 vCPUs (AMD EPYC).", "Together these used 75 vCPU-minutes."]}}